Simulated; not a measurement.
{"formula": "Ba2InWO6", "space_group": "I4/mmm", "property": "effective masses", "method": {"name": "r²SCAN+U without spin–orbit coupling or phonons, as the bare bands' conductivity masses, averaged over each edge's carriers at 300 K", "program": "The DFT code and BoltzTraP2 26.3.1"}, "notes": ["A carrier's mass is the harmonic mean over directions.", "The distance to the next band is the least at one k-point, among the states within 0.1 eV of the edge.", "The masses are averaged over magnetic domains.", "Spin–orbit coupling on its heavy atoms can change the masses markedly.", "The moments are held in their order, which a real crystal may have lost at 300 K. Another order, even of nearly the same energy, can halve or double a heavy mass.", "These masses can depend strongly on the U, and with the same U two codes differed by a quarter in one of our tests. Real carriers in such a crystal may hop as small polarons, which are left out.", "The remaining notes are on the crystal's structure and ground state.", "The gap in r²SCAN+U may be too narrow, but a U on Mo or W can also open a gap in a crystal that is really a metal.", "The magnetic orders were compared without spin–orbit coupling, which is strong on W, and can change which is lowest.", "r²SCAN+U can choose the wrong magnetic order, or give one to a crystal that really has none.", "A U can give moments to a compound with one d electron that really has none, as it does the metal SrVO₃, and VO₂, whose ions really pair."], "caution": "Some of these results are doubtful; see the notes after them.", "structure": {"cell": {"a": 5.896, "c": 8.173}, "sites": [["Ba", "4d", 0, 0.5, 0.25], ["In", "2a", 0, 0, 0], ["W", "2b", 0, 0, 0.5], ["O", "4e", 0, 0, 0.2661], ["O", "8h", 0.2577, 0.2577, 0]], "relaxed_in": "r²SCAN+U (U = 3 eV on W)", "starting_structure": "a calculated one from the Alexandria database"}, "values": {"electron_mass_mₑ": 2.6, "electron_masses_by_direction_mₑ": {"in the ab plane": 3.1, "along c": 1.9}, "electron_density_of_states_mass_mₑ": 3.7, "effective_density_of_conduction_states_at_300_K_per_cm3": 1.8e+20, "distance_to_the_next_conduction_band_of_its_spin_eV": 0.15, "hole_mass_mₑ": 5.8, "hole_masses_by_direction_mₑ": {"in the ab plane": 5.6, "along c": 6.1}, "hole_density_of_states_mass_mₑ": 5.8, "effective_density_of_valence_states_at_300_K_per_cm3": 3.5e+20, "distance_to_the_next_valence_band_of_its_spin_eV": 2.09}, "ground_state": {"method": "r²SCAN+U", "program": "dft", "energy_above_hull_meV_per_atom": 22, "magnetic_order": "antiferromagnetic"}, "notes_on_the_results": {"notes": ["The magnetic cell is twice as large as the crystal's primitive cell. That folds the bands, so the next band can be the same one, brought from another wavevector."], "on_the_method": {"known_error": "We have no test on magnets or on bands as narrow as its holes', whose masses depend strongly on the functional and the U, and whose real carriers often hop as small polarons."}}, "run_times": {"this_property": ["r²SCAN+U single point with band energies, 5 runs (20 atoms, 192 k-points, spin-polarised): from 18 s (bands at 42 k-points) to 91 s (bands at 320 k-points) on 16 vCPUs (AMD EPYC), summing to 4.8 min.", "BoltzTraP2, band interpolation and Boltzmann transport (20 atoms, 8 bands, 507 irreducible k-points): 4 s on 4 vCPUs (AMD EPYC).", "Together these used 76 vCPU-minutes."]}}